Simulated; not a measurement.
{"material": "TiAl(101) on ZnGa₂O₄(001) (spinel structure)", "family": "metal films on ceramics with which they would react", "design": {"metal": "TiAl(101)", "substrate": "ZnGa2O4(001)"}, "interface": "TiAl(101) on ZnGa₂O₄(001) (spinel structure)", "metal_structure": "L1₀", "model": "A clean film on a clean face, at 0 K. It is strained to a common cell with at least six of its atoms to a layer, and never to a smaller one or a multiple of that, even where the two lattices match, so it usually meets the face at many different sites. The work of adhesion is the work to part them, or twice the metal's surface energy if that is less. The contact angle follows from it by the Young–Dupré equation.", "method": "r²SCAN+rVV10 with PAW at 450 eV, in the DFT code. The learned potential PET-MAD searched for the face's reconstruction and the film's placing, and DFT relaxed the lowest that it found, with the ceramic's lower half held and the film's outer layers rigid. There is no dipole correction. Each material's crystal and surface energy, and an insulator's band edges, were calculated once beforehand, and aren't among this design's timed runs.", "check_against_measurements": {"summary": "This method failed its check. On 45 pairs that would react, changes in the work of adhesion were 1.3 J/m² from those of liquid drops, mostly read at second hand, where 0.45 was allowed and predicting none gives 0.94. Under half of the large changes had the right sign. The drops' works were divided by 0.78, for temperature. A real drop lies on the products of its reaction, while this film lies on the unreacted crystal. The angle was not scored, and the height and any barrier are unchecked.", "properties": {}}, "warnings": ["This face is polar, so half of its outermost plane was moved to the slab's other side. A real one may be compensated otherwise.", "A barrier below about 1 eV may be no barrier at all, since r²SCAN's Fermi level stops near its own conduction edge, which lies up to 0.8 eV below HSE06's.", "The film is perfectly ordered, and none of its elements is let gather at a face. Its contact angle is only formal."], "caution": "Some of these results are doubtful; see the notes after them.", "work_of_adhesion_J_per_m2": 1.63, "work_to_part_J_per_m2": 1.63, "work_to_part_before_sides_relax_J_per_m2": 3.12, "work_to_part_by_PET_MAD_J_per_m2": 1.29, "given_back_as_sides_relax_J_per_m2": {"film": 0.48, "ceramic": 1.01}, "contact_angle_degrees": 102, "metal_surface_energy_J_per_m2": 2.05, "ceramic_surface_energy_mean_of_both_faces_J_per_m2": 1.59, "first_layer_above_highest_ceramic_atom_angstrom": 1.59, "first_layer_to_nearest_ceramic_atom": {"Al–Zn": {"least_angstrom": 2.41, "mean_angstrom": 3.35, "film_atoms": 10, "film_atoms_near_the_least": 2, "near_means_within_angstrom": 0.35}, "Al–O": {"least_angstrom": 1.96, "mean_angstrom": 2.65, "film_atoms": 10, "film_atoms_near_the_least": 4, "near_means_within_angstrom": 0.35}, "Al–Ga": {"least_angstrom": 2.69, "mean_angstrom": 3.03, "film_atoms": 10, "film_atoms_near_the_least": 6, "near_means_within_angstrom": 0.35}, "Ti–Zn": {"least_angstrom": 2.56, "mean_angstrom": 3.43, "film_atoms": 10, "film_atoms_near_the_least": 4, "near_means_within_angstrom": 0.35}, "Ti–O": {"least_angstrom": 2.0, "mean_angstrom": 2.4, "film_atoms": 10, "film_atoms_near_the_least": 6, "near_means_within_angstrom": 0.35}, "Ti–Ga": {"least_angstrom": 2.75, "mean_angstrom": 2.92, "film_atoms": 10, "film_atoms_near_the_least": 8, "near_means_within_angstrom": 0.35}}, "in_the_top_angstrom_of_a_cell_of_the_bare_face": "1 Zn, 8 O and 4 Ga", "area_angstrom2": 138.0, "film_principal_strains": [0.065, -0.0639], "angle_as_laid_between_film_shortest_in_plane_bond_and_face_shortest_repeat_degrees": 18.4, "k_mesh": [2, 2, 1], "electron_barrier_with_HSE06_edges_eV": 0.43, "ceramic_HSE06_gap_on_its_mesh_eV": 4.47, "barrier_range_over_the_middle_atoms_eV": 0.68, "barrier_definition": "The bulk's HSE06 conduction edge, lined up on the electrostatic potential at the slab's middle atoms, less the slab's r²SCAN+rVV10 Fermi level. The range is the span of those atoms' line-ups. That span is between single sites of a thin, relaxed slab, and isn't the mean's error. In 173 test designs the innermost atoms alone moved the mean by at most about 0.25 eV.", "bulk_HSE06_and_r2SCAN_edges_seconds_on_16_CPUs": 36, "crystals": ["TiAl is indexed in P4/mmm, with a = 2.806 Å, c = 4.057 Å, as DFT relaxed it. It started from the Materials Project's entry mp-1953, which PET-MAD relaxed first."], "structure_relaxed_by_PET_MAD": {"cell_angstrom": [[0.0, 11.747, 0.0], [-11.747, 0.0, 0.0], [0.0, 0.0, 27.027]], "elements": ["Zn", "Zn", "O", "O", "O", "O", "O", "O", "O", "O", "Ga", "Ga", "Ga", "Ga", "Ga", "Ga", "Ga", "Ga", "O", "O", "O", "O", "O", "O", "O", "O", "Zn", "Zn", "Zn", "Zn", "O", "O", "O", "O", "O", "O", "O", "O", "Ga", "Ga", "Ga", "Ga", "Ga", "Ga", "Ga", "Ga", "O", "O", "O", "O", "O", "O", "O", "O", "Zn", "Zn", "Zn", "Zn", "O", "O", "O", "O", "O", "O", "O", "O", "Ga", "Ga", "Ga", "Ga", "Ga", "Ga", "Ga", "Ga", "O", "O", "O", "O", "O", "O", "O", "O", "Zn", "Zn", "Zn", "Zn", "O", "O", "O", "O", "O", "O", "O", "O", "Ga", "Ga", "Ga", "Ga", "Ga", "Ga", "Ga", "Ga", "O", "O", "O", "O", "O", "O", "O", "O", "Zn", "Zn", "Ti", "Ti", "Ti", "Ti", "Ti", "Ti", "Ti", "Ti", "Ti", "Ti", "Al", "Al", "Al", "Al", "Al", "Al", "Al", "Al", "Al", "Al", "Ti", "Ti", "Ti", "Ti", "Ti", "Ti", "Ti", "Ti", "Ti", "Ti", "Al", "Al", "Al", "Al", "Al", "Al", "Al", "Al", "Al", "Al", "Ti", "Ti", "Ti", "Ti", "Ti", "Ti", "Ti", "Ti", "Ti", "Ti", "Al", "Al", "Al", "Al", "Al", "Al", "Al", "Al", "Al", "Al", "Ti", "Ti", "Ti", "Ti", "Ti", "Ti", "Ti", "Ti", "Ti", "Ti", "Al", "Al", "Al", "Al", "Al", "Al", "Al", "Al", "Al", "Al"], "positions_angstrom": [[-8.845, 7.26, 5.5], [-2.971, 1.386, 5.5], [-0.075, 11.529, 5.812], [-5.949, 5.655, 5.812], [-11.687, 5.662, 5.837], [-5.813, 11.536, 5.837], [-11.698, 8.982, 5.816], [-5.825, 3.109, 5.816], [-0.064, 3.116, 5.792], [-5.938, 8.99, 5.792], [-7.298, 4.307, 5.978], [-1.425, 10.181, 5.978], [-1.386, 4.456, 6.042], [-7.26, 10.33, 6.042], [-10.335, 4.307, 5.982], [-4.461, 10.18, 5.982], [-4.499, 4.455, 6.044], [-10.373, 10.328, 6.044], [-8.822, 5.505, 5.52], [-2.948, 11.378, 5.52], [-2.939, 5.584, 6.001], [-8.812, 11.458, 6.001], [-8.811, 3.104, 6.032], [-2.938, 8.978, 6.032], [-2.947, 3.091, 5.965], [-8.821, 8.965, 5.965], [-0.017, 7.323, 6.826], [-5.89, 1.45, 6.826], [-0.024, 1.449, 6.78], [-5.898, 7.323, 6.78], [-10.124, 4.416, 7.949], [-4.25, 10.29, 7.949], [-4.261, 4.379, 7.982], [-10.135, 10.252, 7.982], [-7.507, 4.427, 7.955], [-1.633, 10.301, 7.955], [-1.622, 4.367, 7.987], [-7.496, 10.241, 7.987], [-8.805, 2.901, 7.93], [-2.932, 8.774, 7.93], [-2.947, 2.924, 8.084], [-8.82, 8.798, 8.084], [-2.933, 5.865, 7.937], [-8.807, 11.738, 7.937], [-8.821, 5.813, 8.22], [-2.947, 11.686, 8.22], [-1.61, 7.318, 8.068], [-7.484, 1.445, 8.068], [-7.514, 7.297, 8.084], [-1.64, 1.424, 8.084], [-4.289, 7.318, 7.998], [-10.163, 1.445, 7.998], [-10.119, 7.296, 8.074], [-4.246, 1.422, 8.074], [0.0, 10.279, 9.057], [-5.874, 4.405, 9.057], [0.0, 4.405, 9.057], [-5.874, 10.279, 9.057], [-2.94, 8.657, 9.961], [-8.83, 2.818, 9.971], [-8.836, 8.653, 10.059], [-2.946, 2.769, 10.06], [-2.963, 5.968, 9.978], [-8.842, 0.136, 9.969], [-8.823, 6.001, 10.156], [-2.938, 0.11, 10.124], [-10.317, 1.489, 9.956], [-4.44, 7.3, 9.942], [-10.28, 7.314, 10.103], [-4.426, 1.458, 10.134], [-1.476, 7.286, 9.994], [-7.333, 1.462, 9.987], [-1.493, 1.455, 10.13], [-7.352, 7.354, 10.135], [0.045, 8.651, 10.162], [-5.865, 2.832, 10.207], [-11.821, 2.788, 10.247], [-5.887, 8.685, 10.181], [0.059, 5.987, 10.289], [-5.866, 0.092, 10.242], [-11.799, 0.108, 10.232], [-5.965, 5.975, 10.297], [-8.795, 4.326, 11.272], [-2.937, 10.201, 11.177], [-3.001, 4.389, 11.195], [-8.789, 10.319, 11.113], [-1.302, 7.337, 11.937], [-7.221, 1.459, 11.899], [-1.386, 1.292, 12.27], [-7.26, 7.476, 12.13], [-10.448, 1.483, 11.933], [-4.528, 7.378, 11.879], [-10.39, 7.535, 12.345], [-4.529, 1.501, 12.074], [-11.831, 5.825, 12.288], [-5.865, 11.835, 12.264], [0.056, 11.718, 12.183], [-5.892, 5.948, 12.307], [-11.76, 8.85, 12.061], [-5.83, 2.925, 12.184], [-0.021, 2.928, 12.245], [-5.743, 8.844, 12.126], [-10.426, 4.416, 12.399], [-4.526, 10.366, 12.49], [-10.378, 10.287, 12.374], [-4.6, 4.481, 12.484], [-1.342, 10.167, 12.396], [-7.242, 4.232, 12.682], [-1.382, 4.324, 12.339], [-7.215, 10.151, 12.468], [-2.942, 7.29, 12.89], [-8.813, 1.406, 12.858], [-12.956, 18.531, 14.727], [-10.639, 13.654, 14.657], [-15.442, 17.202, 14.6], [-13.109, 12.789, 14.235], [-10.471, 19.409, 14.298], [-17.71, 16.094, 14.578], [-15.547, 11.417, 14.361], [-19.961, 14.958, 14.64], [-17.808, 10.202, 14.528], [-19.77, 20.352, 13.698], [-10.567, 16.548, 14.405], [-20.061, 11.977, 14.892], [-13.089, 15.634, 14.433], [-10.561, 10.675, 14.395], [-20.017, 17.813, 14.74], [-15.385, 14.328, 14.683], [-13.082, 9.743, 14.386], [-17.712, 13.133, 14.741], [-15.332, 20.275, 14.9], [-17.623, 18.973, 14.739], [-11.379, 15.136, 16.866], [-20.783, 10.325, 16.79], [-13.677, 13.919, 16.893], [-11.37, 9.209, 16.808], [-20.763, 16.304, 16.908], [-16.013, 12.738, 16.912], [-13.665, 19.816, 16.994], [-18.417, 11.58, 16.964], [-16.033, 18.621, 16.966], [-18.393, 17.439, 16.964], [-11.327, 18.059, 16.859], [-20.784, 13.396, 16.948], [-13.709, 16.886, 16.861], [-11.375, 12.154, 16.833], [-20.743, 19.228, 16.859], [-16.052, 15.693, 16.89], [-13.738, 11.006, 16.722], [-18.406, 14.54, 16.917], [-16.109, 9.894, 16.921], [-18.419, 20.409, 16.847], [-12.075, 16.552, 19.22], [-21.473, 11.853, 19.22], [-14.424, 15.377, 19.22], [-12.075, 10.678, 19.22], [-21.473, 17.727, 19.22], [-16.774, 14.202, 19.22], [-14.424, 9.504, 19.22], [-19.123, 13.028, 19.22], [-16.774, 20.076, 19.22], [-19.123, 18.901, 19.22], [-12.075, 19.489, 19.22], [-21.472, 14.79, 19.22], [-14.424, 18.314, 19.22], [-12.075, 13.615, 19.22], [-21.472, 20.663, 19.22], [-16.774, 17.139, 19.22], [-14.424, 12.44, 19.22], [-19.123, 15.964, 19.22], [-16.774, 11.266, 19.22], [-19.123, 10.091, 19.22], [-12.835, 18.072, 21.527], [-10.486, 13.374, 21.527], [-15.185, 16.898, 21.527], [-12.835, 12.199, 21.527], [-10.486, 19.247, 21.527], [-17.534, 15.723, 21.527], [-15.185, 11.024, 21.527], [-19.884, 14.548, 21.527], [-17.534, 9.85, 21.527], [-19.884, 20.422, 21.527], [-10.486, 16.31, 21.527], [-19.883, 11.612, 21.527], [-12.835, 15.136, 21.527], [-10.486, 10.437, 21.527], [-19.883, 17.485, 21.527], [-15.184, 13.961, 21.527], [-12.835, 9.262, 21.527], [-17.534, 12.786, 21.527], [-15.184, 19.835, 21.527], [-17.534, 18.66, 21.527]]}, "structure_relaxed_by_DFT": {"cell_angstrom": [[0.0, 11.747, 0.0], [-11.747, 0.0, 0.0], [0.0, 0.0, 27.027]], "elements": ["Zn", "Zn", "O", "O", "O", "O", "O", "O", "O", "O", "Ga", "Ga", "Ga", "Ga", "Ga", "Ga", "Ga", "Ga", "O", "O", "O", "O", "O", "O", "O", "O", "Zn", "Zn", "Zn", "Zn", "O", "O", "O", "O", "O", "O", "O", "O", "Ga", "Ga", "Ga", "Ga", "Ga", "Ga", "Ga", "Ga", "O", "O", "O", "O", "O", "O", "O", "O", "Zn", "Zn", "Zn", "Zn", "O", "O", "O", "O", "O", "O", "O", "O", "Ga", "Ga", "Ga", "Ga", "Ga", "Ga", "Ga", "Ga", "O", "O", "O", "O", "O", "O", "O", "O", "Zn", "Zn", "Zn", "Zn", "O", "O", "O", "O", "O", "O", "O", "O", "Ga", "Ga", "Ga", "Ga", "Ga", "Ga", "Ga", "Ga", "O", "O", "O", "O", "O", "O", "O", "O", "Zn", "Zn", "Ti", "Ti", "Ti", "Ti", "Ti", "Ti", "Ti", "Ti", "Ti", "Ti", "Al", "Al", "Al", "Al", "Al", "Al", "Al", "Al", "Al", "Al", "Ti", "Ti", "Ti", "Ti", "Ti", "Ti", "Ti", "Ti", "Ti", "Ti", "Al", "Al", "Al", "Al", "Al", "Al", "Al", "Al", "Al", "Al", "Ti", "Ti", "Ti", "Ti", "Ti", "Ti", "Ti", "Ti", "Ti", "Ti", "Al", "Al", "Al", "Al", "Al", "Al", "Al", "Al", "Al", "Al", "Ti", "Ti", "Ti", "Ti", "Ti", "Ti", "Ti", "Ti", "Ti", "Ti", "Al", "Al", "Al", "Al", "Al", "Al", "Al", "Al", "Al", "Al"], "positions_angstrom": [[-8.845, 7.26, 5.5], [-2.971, 1.386, 5.5], [-0.075, 11.529, 5.812], [-5.949, 5.655, 5.812], [-11.687, 5.662, 5.837], [-5.813, 11.536, 5.837], [-11.698, 8.982, 5.816], [-5.825, 3.109, 5.816], [-0.064, 3.116, 5.792], [-5.938, 8.99, 5.792], [-7.298, 4.307, 5.978], [-1.425, 10.181, 5.978], [-1.386, 4.456, 6.042], [-7.26, 10.33, 6.042], [-10.335, 4.307, 5.982], [-4.461, 10.18, 5.982], [-4.499, 4.455, 6.044], [-10.373, 10.328, 6.044], [-8.822, 5.505, 5.52], [-2.948, 11.378, 5.52], [-2.939, 5.584, 6.001], [-8.812, 11.458, 6.001], [-8.811, 3.104, 6.032], [-2.938, 8.978, 6.032], [-2.947, 3.091, 5.965], [-8.821, 8.965, 5.965], [-0.017, 7.323, 6.826], [-5.89, 1.45, 6.826], [-0.024, 1.449, 6.78], [-5.898, 7.323, 6.78], [-10.124, 4.416, 7.949], [-4.25, 10.29, 7.949], [-4.261, 4.379, 7.982], [-10.135, 10.252, 7.982], [-7.507, 4.427, 7.955], [-1.633, 10.301, 7.955], [-1.622, 4.367, 7.987], [-7.496, 10.241, 7.987], [-8.805, 2.901, 7.93], [-2.932, 8.774, 7.93], [-2.947, 2.924, 8.084], [-8.82, 8.798, 8.084], [-2.933, 5.865, 7.937], [-8.807, 11.738, 7.937], [-8.821, 5.813, 8.22], [-2.947, 11.686, 8.22], [-1.61, 7.318, 8.068], [-7.484, 1.445, 8.068], [-7.514, 7.297, 8.084], [-1.64, 1.424, 8.084], [-4.289, 7.318, 7.998], [-10.163, 1.445, 7.998], [-10.119, 7.296, 8.074], [-4.246, 1.422, 8.074], [0.0, 10.279, 9.057], [-5.874, 4.405, 9.057], [0.0, 4.405, 9.057], [-5.874, 10.279, 9.057], [-2.937, 8.667, 9.924], [-8.833, 2.822, 9.953], [-8.821, 8.669, 10.045], [-2.96, 2.767, 10.047], [-2.961, 5.965, 9.953], [-8.843, 0.116, 9.934], [-8.802, 6.0, 10.145], [-2.949, 0.112, 10.107], [-10.337, 1.484, 9.931], [-4.428, 7.307, 9.946], [-10.268, 7.333, 10.188], [-4.432, 1.445, 10.146], [-1.458, 7.294, 9.981], [-7.352, 1.448, 9.988], [-1.502, 1.473, 10.185], [-7.342, 7.365, 10.166], [0.038, 8.669, 10.173], [-5.897, 2.806, 10.168], [-11.813, 2.792, 10.22], [-5.872, 8.698, 10.171], [0.062, 5.992, 10.233], [-5.876, 0.09, 10.209], [-11.821, 0.109, 10.182], [-5.948, 6.002, 10.278], [-8.783, 4.34, 11.28], [-2.923, 10.195, 11.16], [-3.002, 4.381, 11.212], [-8.796, 10.329, 11.133], [-1.347, 7.317, 11.876], [-7.263, 1.423, 11.885], [-1.385, 1.302, 12.233], [-7.241, 7.534, 12.126], [-10.429, 1.421, 11.833], [-4.468, 7.429, 11.868], [-10.41, 7.472, 12.239], [-4.569, 1.472, 12.069], [-11.824, 5.849, 12.255], [-5.922, 11.811, 12.244], [0.046, 11.689, 12.131], [-5.771, 6.006, 12.331], [-11.805, 8.806, 12.124], [-5.865, 2.903, 12.143], [0.078, 2.904, 12.278], [-5.726, 8.865, 12.129], [-10.411, 4.478, 12.381], [-4.495, 10.381, 12.456], [-10.365, 10.276, 12.386], [-4.675, 4.41, 12.314], [-1.342, 10.211, 12.35], [-7.364, 4.054, 12.769], [-1.347, 4.28, 12.305], [-7.204, 10.197, 12.461], [-2.908, 7.186, 12.936], [-8.871, 1.504, 12.863], [-12.9, 18.564, 14.782], [-10.663, 13.63, 14.732], [-15.43, 17.311, 14.802], [-13.12, 12.788, 14.211], [-10.488, 19.449, 14.309], [-17.689, 16.117, 14.529], [-15.543, 11.383, 14.217], [-19.917, 14.996, 14.604], [-17.803, 10.261, 14.558], [-19.765, 20.363, 13.717], [-10.548, 16.525, 14.362], [-20.042, 12.07, 14.884], [-13.173, 15.77, 14.25], [-10.519, 10.717, 14.345], [-20.033, 17.878, 14.767], [-15.403, 14.436, 14.723], [-13.058, 9.707, 14.37], [-17.68, 13.158, 14.73], [-15.327, 20.296, 14.893], [-17.644, 19.006, 14.736], [-11.402, 15.216, 16.859], [-20.797, 10.417, 16.754], [-13.693, 14.014, 16.891], [-11.39, 9.273, 16.802], [-20.791, 16.373, 16.905], [-16.003, 12.778, 16.901], [-13.678, 19.859, 17.034], [-18.435, 11.684, 17.001], [-16.08, 18.739, 17.015], [-18.411, 17.491, 16.965], [-11.318, 18.126, 16.893], [-20.806, 13.462, 16.981], [-13.709, 16.961, 16.92], [-11.396, 12.207, 16.888], [-20.754, 19.302, 16.879], [-16.07, 15.756, 16.949], [-13.731, 11.045, 16.691], [-18.409, 14.587, 16.937], [-16.114, 9.955, 16.928], [-18.444, 20.494, 16.875], [-12.103, 16.646, 19.233], [-21.501, 11.947, 19.233], [-14.453, 15.471, 19.233], [-12.103, 10.772, 19.233], [-21.501, 17.82, 19.233], [-16.802, 14.296, 19.233], [-14.453, 9.598, 19.233], [-19.152, 13.122, 19.233], [-16.802, 20.17, 19.233], [-19.152, 18.995, 19.233], [-12.103, 19.582, 19.233], [-21.501, 14.884, 19.233], [-14.453, 18.408, 19.233], [-12.103, 13.709, 19.233], [-21.501, 20.757, 19.233], [-16.802, 17.233, 19.233], [-14.453, 12.534, 19.233], [-19.152, 16.058, 19.233], [-16.802, 11.36, 19.233], [-19.152, 10.185, 19.233], [-12.864, 18.166, 21.54], [-10.514, 13.468, 21.54], [-15.213, 16.992, 21.54], [-12.864, 12.293, 21.54], [-10.514, 19.341, 21.54], [-17.562, 15.817, 21.54], [-15.213, 11.118, 21.54], [-19.912, 14.642, 21.54], [-17.562, 9.943, 21.54], [-19.912, 20.516, 21.54], [-10.514, 16.404, 21.54], [-19.912, 11.705, 21.54], [-12.864, 15.23, 21.54], [-10.514, 10.531, 21.54], [-19.912, 17.579, 21.54], [-15.213, 14.055, 21.54], [-12.864, 9.356, 21.54], [-17.562, 12.88, 21.54], [-15.213, 19.928, 21.54], [-17.562, 18.754, 21.54]]}, "notes_on_the_results": {"warnings": ["The ceramic's top, from which the height is taken, is at its highest Zn, and 0.33 Å above the bare face's. Of the atoms in its outer 1 Å, 2 of 2 Zn have risen by 0.25 to 0.33 Å, 6 of 16 O have risen by 0.11 to 0.45 Å, 4 of 8 Ga have risen by 0.15 to 0.20 Å and 4 of 16 O have sunk by 0.26 to 0.76 Å. The rest have kept their heights within 0.1 Å.", "By PET-MAD's energies of known phases, these two would react, by 0.70 eV an atom. This is their contact before any new phase has grown."]}, "run_times": ["search of a film's placings with PET-MAD (192 atoms): 321 s on 16 vCPUs (AMD EPYC).", "r²SCAN+rVV10 relaxation of a slab, 6 runs (80 to 192 atoms): 43 to 1,533 s each on 16 vCPUs (Intel Xeon).", "r²SCAN+rVV10 levels of a slab (192 atoms): 87 s on 16 vCPUs (AMD EPYC)."]}